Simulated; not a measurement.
{"material": "amorphous Si₅₈Ba₂₆Zr₁₆ oxide", "nominal_atomic_percent": {"Ba": 9.49, "O": 63.5, "Si": 21.17, "Zr": 5.84}, "how_its_cells_were_made": "The learned potential PET-MAD-S 1.6 cooled 6 melts of about 99 atoms (starting temperature 3800 to 4400 K) at 83 to 96 K/ps, with its pressure corrected to DFT's, to 45% of their starting temperature, and then to 300 K in a few ps. VASP, in r²SCAN+rVV10 without spin, then relaxed each glass's atoms and volume at 0 K. Springs kept the hot anions from pairing. So fast a quench leaves more disorder than a real glass has, and the composition may really crystallise or unmix.", "cells": 6, "density": {"method": "The volume that VASP's r²SCAN+rVV10 gave after the learned potential's quench.", "known_error": "It was 4% from the measured density (root mean square) in 45 oxide glasses and dense films.", "g_per_cm3": 3.76}, "thermal_conductivity": {"method": "Calculated by the harmonic theory of Allen and Feldman, in r²SCAN+rVV10 without spin, by our plane-wave PAW DFT code. That relaxed each cell's atoms again at its volume, to 0.003 eV/Å, and found its force constants by perturbation theory, at 500 eV and Γ. They were interpolated to 4×4×4 wavevectors, with the long-ranged forces of the Born charges. A mode's diffusivity sums its couplings to the others by the heat flux, and we gave that sum's delta function a Gaussian's standard deviation of 1.2 to 1.3 meV, which is four spacings of the lower half of the modes. The modes have Bose–Einstein statistics, and the structure is frozen at every temperature. Anharmonicity, the long free paths of sound waves, any electrons' heat and a film's interfaces are left out.", "known_error": "It usually reads low, and it failed its check on films. For about 55 bulk oxide glasses at room temperature, it gave a median 0.8 of the measured value, and 0.65 to 1.1 for eight in ten. About a quarter of those were measured as diffusivities, which we multiplied by our own heat capacities. For 19 oxide and nitride films the median was 0.8 too, but that range was 0.5 to 1.6, and it predicted the changes between one laboratory's films no better than assuming none. In–Zn and In–Ga–Zn oxides read 0.45 to 0.75, and no oxide of Hf or Zr could be checked. Other temperatures are nearly unchecked, and the cold values can be much lower still, as Si₃N₄'s was at 100 K.", "numerical_tests": "In tests on three to fourteen oxide cells each, other k-points, a higher cutoff or HSE06 moved the value at 300 K by under 2%. Twice the atoms moved Al₂O₃'s by 2%, and SiO₂'s by −1 ± 8%. VASP's force constants, with our own sum, agreed within 3% in two cells.", "cautions": ["Some of these results are doubtful; see the notes after them."], "at_300_k_w_per_m_k": 0.552, "its_standard_error_over_the_cells": 0.01, "by_cell_at_300_k_w_per_m_k": {"1": 0.534, "2": 0.527, "3": 0.537, "4": 0.566, "5": 0.556, "6": 0.593}, "thermal_diffusivity_at_300_k_mm2_per_s": 0.301, "by_temperature_w_per_m_k": {"100 K": 0.318, "150 K": 0.411, "200 K": 0.473, "250 K": 0.518, "300 K": 0.552, "400 K": 0.599, "500 K": 0.629, "600 K": 0.649}, "notes_on_the_results": {"cautions": ["In cell 4, some interpolated modes away from Γ are imaginary, and are left out."]}}, "minimum_thermal_conductivity": {"method": "Cahill and Pohl's formula, for comparison, with the speeds of sound from Voigt's averages of VASP's r²SCAN+rVV10 elastic constants. For those a learned potential proposed how the ions follow a strain.", "known_error": "For about 75 oxides and nitrides, the value at 300 K was a median 1.0 times the measured one, and 0.7 to 1.6 for eight in ten. Such cells' Young's moduli average about a fifth under the measured ones, so the speeds are probably a tenth low.", "longitudinal_and_transverse_speeds_km_per_s": [4.72, 2.58], "at_300_k_w_per_m_k": 0.82, "at_high_temperature_w_per_m_k": 0.9}, "thermodynamics": {"method": "Our harmonic sums over the same r²SCAN+rVV10 modes of our DFT code, at constant volume.", "known_error": "They weren't checked against measurements. They leave out anharmonicity, expansion, the glass transition and the configurational entropy.", "heat_capacity_j_per_g_k": {"100 K": 0.213, "150 K": 0.307, "200 K": 0.381, "250 K": 0.44, "300 K": 0.488, "400 K": 0.559, "500 K": 0.604, "600 K": 0.635}, "vibrational_entropy_at_300_k_j_per_k_and_mole_of_atoms": 18.8, "zero_point_energy_mev_per_atom": 85.6}, "vibrations": {"method": "Our sums over the same harmonic r²SCAN+rVV10 modes and Allen–Feldman diffusivities of our DFT code, with the cells pooled. A participation ratio is 1 where all atoms share a mode's energy equally.", "known_error": "They weren't checked against measurements. In four cells of various glasses, VASP's wavenumbers agreed within about 5 cm⁻¹ (root mean square). So small a cell describes the lowest band poorly, and overstates a localised mode's participation ratio.", "columns": ["per cent of the modes", "their mean diffusivity in mm²/s", "per cent of the conductivity at 300 K", "their mean participation ratio at Γ", "per cent of the infrared intensity at Γ, by the Born charges of every cell"], "by_wavenumber_per_cm": {"0 to 100": [11.6, 0.503, 28.7, 0.17, 1.3], "100 to 200": [15.3, 0.386, 28.0, 0.38, 3.5], "200 to 300": [13.3, 0.278, 16.3, 0.38, 4.9], "300 to 400": [11.7, 0.22, 10.1, 0.36, 6.7], "400 to 500": [11.2, 0.218, 8.3, 0.38, 11.2], "500 to 600": [7.4, 0.175, 3.8, 0.29, 6.7], "600 to 700": [4.0, 0.105, 1.0, 0.2, 3.9], "700 to 800": [4.5, 0.087, 0.7, 0.16, 4.7], "800 to 900": [4.0, 0.059, 0.3, 0.09, 10.5], "900 to 1000": [7.5, 0.15, 1.2, 0.17, 23.1], "1000 to 1100": [7.2, 0.227, 1.3, 0.19, 19.6], "1100 to 1200": [2.1, 0.153, 0.2, 0.07, 3.6], "1200 to 1300": [0.1, 0.041, 0.0, 0.05, 0.3]}}, "dielectric_response": {"method": "Perturbation theory in r²SCAN+rVV10 by our DFT code, on a shifted 2×2×2 mesh, with the ions' part from the harmonic modes at Γ. One soft mode can dominate that part in a cell, so these are medians over every cell.", "known_error": "These weren't themselves checked against measurements. In 356 oxide cells both constants were a median 2% above those of a method in VASP, whose static constant erred by about 25% against measured oxides. That one was 1.6 to 1.8 times too high for five of nine films with much La or Zr, and only 0.4 to 0.6 of the four highest measured constants, those of Nb₂O₅, SrTa₂O₆, LaLuO₃ and a bismuth borate.", "electronic_dielectric_constant": 2.82, "static_dielectric_constant": 9.46, "mean_born_charges_e": {"Ba": 2.67, "O": -1.87, "Si": 3.18, "Zr": 4.48}}, "run_times": ["r²SCAN+rVV10 relaxation, perturbation theory with a field and Allen–Feldman sums in our DFT code, 6 runs (98 to 101 atoms): 470 to 550 s each on 16 vCPUs (AMD EPYC, Intel Xeon)."]}